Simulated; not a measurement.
{"formula": "CsTl2NpBr6", "space_group": "P2_1/c", "property": "magnetic ordering temperature, exchange couplings and magnons", "method": {"name": "r²SCAN+U (U = 1 eV on Np) fit to collinear orders' energies, with a classical Monte Carlo", "program": "The DFT code and UppASD 6.0.2", "known_error": "Our tests had too few crystals with such spins to give its error."}, "notes": ["These values belong to the calculated collinear order, which may well not be the real one, and another order would have others.", "The couplings are from the energies of collinear orders, with the relaxed crystal held. 13 runs were made, in cells of up to 40 atoms. The k-meshes have 8 to 12 points.", "The remaining notes are on the crystal's structure and ground state.", "The ground state's moments on neptunium are the spins alone, without the orbital moments that spin–orbit coupling brings. The real moments on neptunium, and their order, may be quite different, or they may vanish.", "With spin–orbit coupling a gap in r²SCAN+U is usually too narrow, so it needn't be nearer the real one than the gap without.", "r²SCAN+U can choose the wrong magnetic order, or give one to a crystal that really has none."], "caution": "Some of these results are doubtful; see the notes after them.", "values": {"curie_temperature_K": null}, "structure": {"cell": {"a": 7.888, "b": 9.148, "c": 13.352, "beta": 121.8}, "sites": [["Cs", "2a", 0, 0, 0], ["Tl", "4e", 0.2014, 0.0608, 0.7234], ["Np", "2d", 0.5, 0, 0.5], ["Br", "4e", 0.1528, 0.1522, 0.4695], ["Br", "4e", 0.2327, 0.748, 0.8841], ["Br", "4e", 0.4368, 0.112, 0.2786]], "relaxed_in": "r²SCAN+U (U = 1 eV on Np)", "starting_structure": "a calculated one from the Alexandria database"}, "ground_state": {"method": "r²SCAN+U", "program": "dft", "energy_above_hull_meV_per_atom": 31, "magnetic_order": "ferromagnetic", "kind_of_order_is_decided_in_this_method": false}, "notes_on_the_results": {"notes": ["Because of the f moments of Np, none of the figures below is given as a value.", "They are fitted to E = −Σ J e·e over pairs of unit vectors, so a positive J favours parallel spins. There are 4 couplings, out to 9.1 Å, which take in those of longer bonds. The fit misses the energies by 0.00 meV per spin, where those energies span 0.02 meV per spin. The spins are Np 4.0 μB, by the orders' net moments. Spin–orbit coupling is left out, and the functional describes the f moments of Np badly, so what follows may be far from the truth.", "No coupling reaches 0.01 meV, so its spins are as good as free, and there are no values.", "The remaining notes are on the crystal's structure and ground state.", "The magnetic order is undecided, since the lowest states are too close to rank with confidence. The spins lie 7.9 Å or more apart and hardly couple, so they would be paramagnetic at all but the lowest temperatures."]}, "run_times": {"this_property": ["r²SCAN+U single point, 12 runs (spin-polarised): from 30 s (20 atoms, 12 k-points) to 3.0 min (40 atoms, 9 k-points) on 16 vCPUs (Intel Xeon), summing to 20 min.", "r²SCAN+U single point (20 atoms, 12 k-points, spin-polarised): 97 s on 4 vCPUs (Intel Xeon).", "Together these used 5.6 vCPU-hours."]}}